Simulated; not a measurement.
{"step": "BHCl2* → BCl2* + H*", "face": "Ir(111)", "about": "Part of a network of reactions for the thermal atomic layer deposition of Ir on itself. The slab was cut from the crystal at rev-vdW-DF2's lattice (a = 3.859 Å), and is 11.1 Å thick, with its lowest 67% of atoms held. In rev-vdW-DF2's tests of this slab with Cl, CO and an adatom, a finer k-mesh than the energies' moved an energy of adsorption by up to 0.02 eV (1.0%), a wider cell (where the site was the same) by 0.05 eV (2.3%), and more held layers by 0.06 eV (2.9%), where the percentages are of those energies' mean size.", "method": "Plane-wave PAW DFT in our DFT code. rev-vdW-DF2 made the structures and vibrations, from starts that learned potentials proposed, and r²SCAN+rVV10, optB88-vdW and RPBE are single points on those structures. optB88-vdW is close kin to rev-vdW-DF2, so their agreement shows little, and RPBE has no dispersion, so it binds large fragments too weakly. A star marks what is adsorbed. Each fragment is alone in its cell on a clean face, where a film that grows is crowded and rough. Energies are electronic, with no zero-point energy unless they say so. The slab is Ir96, with its lowest 64 atoms held, in a cell of 1.03 nm² by 27.5 Å, with a dipole correction. Its k-mesh is 2×2 shifted for structures and 3×3 shifted for energies, which are extrapolated from a Gaussian smearing of 0.2 eV. Each energy had a search for lower electronic states. rev-vdW-DF2's also tested for a magnet, and the other methods have spin only where it found one. Wavenumbers are with the slab held still, so by the reduced mass the stretch of a bond to one of its atoms is too low, by up to about half where that atom is much the lighter. Reactants and products are each at their lowest found, and apart, from runs that aren't among those timed here. Free molecules and solids were relaxed in rev-vdW-DF2 too, in cells and meshes of their own, and each method has one cutoff for them and the slab. Atoms count as bonded within 1.22 times the sum of their covalent radii plus 0.1 Å, and hollows of different stacking aren't told apart.", "search": "The learned potential PET-MAD began 18 scans and 40 guesses with the bonds half made, and refined the lowest, which it also tried at 24 other places. Another learned potential climbed from 32 copies of the lowest tops. DFT tried 1 of the lowest paths, and a lower one may exist. Moves between sites and conformers are taken to be faster than the step. One calculator jumped between all these structures, which is the likely cause of any warning on its trajectory's energy.", "known_errors": ["Against 15 barriers of small molecules on Ru, Rh, Ir and NiAl, derived from measurements (three are those of functionals that match molecular beams, one of them RPBE), the mean absolute error was 0.41 eV (46% of the mean size) in rev-vdW-DF2, 0.50 (55%) in r²SCAN+rVV10, 0.35 (39%) in optB88-vdW and 0.16 (18%) in RPBE. On average rev-vdW-DF2 put the 7 from the gas 0.56 eV (77%) too low, the 5 splittings on the surface 0.29 eV (31%) too low and the 3 recombinations 0.28 eV (22%) too high. In rev-vdW-DF2, 29 differences between them of over 0.2 eV (0.87 on average) were 58% off, and 86% had the right sign. So rev-vdW-DF2 missed our pass mark (0.2 eV and 25%, with differences under 50% off and 85% right in sign). RPBE met it. Trends between faces are barely tested. No measured case had a halogen, a precursor or a large ligand, or was on Mo or a silicide.", "A random 162 steps were searched again on PET-MAD alone, about three times as hard and from another seed. In rev-vdW-DF2 its top was over 0.1 eV lower (about 14% of a typical barrier) in 24, and that much higher in 11. Only 10 of the lower ones were converged saddles that lead to the products, and those were at most 0.5 eV lower.", "As a test of the program alone, VASP made r²SCAN+rVV10 single points on the same structures for 1099 steps of smaller fragments without spin. Its barriers differed from our DFT code's by a mean 0.004 eV (0.6% of their mean size), and by at most 0.03."], "outcome": "The top is a saddle that was converged on DFT's forces, with a negative curvature along its mode. DFT relaxations from its two sides gave the structures before and after it. Those could stop at 0.05 eV/Å, so either may be a shelf and no true minimum. The saddle's mode hardly changes the reacting B–H distance, so it's mainly another motion, such as a turn, a slide or an approach to the slab.", "top_above_the_reactants_eV": {"rev-vdW-DF2": 0.2, "r²SCAN+rVV10": 0.19, "optB88-vdW": 0.24, "RPBE": 0.19, "range": "0.05 eV, 24% of their mean size (0.05 eV without RPBE)"}, "top_above_the_free_molecule_eV": {"rev-vdW-DF2": -1.11, "r²SCAN+rVV10": -1.42, "optB88-vdW": -1.01, "RPBE": 0.03, "range": "1.45 eV, 162% of their mean size (0.41 eV without RPBE)", "signs": "too near zero to tell"}, "reaction_energy_eV": {"rev-vdW-DF2": -0.67, "r²SCAN+rVV10": -0.72, "optB88-vdW": -0.62, "RPBE": -0.78, "range": "0.16 eV, 23% of their mean size (0.10 eV without RPBE)", "signs": "agree"}, "rates": {"about": "By transition-state theory, at kT/h over the highest in free energy of the top and the two sides, with no tunnelling, diffusion or count of equivalent paths. Where two fragments meet, a constant is per site, and is to be multiplied by both coverages. The adsorbate's atoms vibrate harmonically on a rigid slab, with imaginary modes and those under 50 cm⁻¹ raised to that, which understates the entropy of what is loosely bound.", "°C": [200, 300, 400], "forward": {"rev-vdW-DF2_zero_point_change_to_the_top_eV": -0.04, "rev-vdW-DF2_prefactor_over_the_top_at_300_°C_per_s": "1.0e+13", "log10_rate_constant_per_s": {"rev-vdW-DF2": [11.3, 11.6, 11.9], "r²SCAN+rVV10": [11.4, 11.7, 11.9], "optB88-vdW": [10.9, 11.3, 11.6], "RPBE": [11.4, 11.7, 12.0], "range": [0.5, 0.4, 0.4], "range_without_RPBE": [0.5, 0.4, 0.3]}}, "backward": {"rev-vdW-DF2_zero_point_change_to_the_top_eV": 0.03, "rev-vdW-DF2_prefactor_over_the_top_at_300_°C_per_s": "3.0e+12", "log10_rate_constant_per_s": {"rev-vdW-DF2": [2.9, 4.6, 5.7], "r²SCAN+rVV10": [2.4, 4.2, 5.4], "optB88-vdW": [3.0, 4.6, 5.8], "RPBE": [1.8, 3.7, 5.0], "range": [1.2, 0.9, 0.8], "range_without_RPBE": [0.6, 0.4, 0.4]}}, "from_the_gas": {"about": "Of an ideal gas that is trapped at every collision, and then either leaves or takes this step, on 15 sites a nm².", "collisions_per_site_and_s_at_10_Pa": [8900.0, 8100.0, 7400.0], "log10_chance_per_collision": {"rev-vdW-DF2": [0.0, 0.0, 0.0], "r²SCAN+rVV10": [0.0, 0.0, 0.0], "optB88-vdW": [0.0, 0.0, 0.0], "RPBE": [-4.7, -4.5, -4.4], "range": [4.7, 4.5, 4.4], "range_without_RPBE": [0.0, 0.0, 0.0]}}}, "in_rev-vdW-DF2": {"apart": {"BHCl2*": "Cl to 1 Ir (×2); B to 1 Ir", "BCl2*": "B to 2 Ir; Cl to 1 Ir", "H*": "H to 1 Ir"}, "along_the_path": {"before": {"eV_against_the_top_on_the_structures_mesh": -0.14, "parting_B2–H3_Å": 1.2, "bonded": "Cl to 1 Ir (×2); B to 1 Ir"}, "top": {"eV_against_the_top_on_the_structures_mesh": 0.0, "parting_B2–H3_Å": 1.22, "bonded": "Cl to 1 Ir (×2); B to 1 Ir"}, "after": {"eV_against_the_top_on_the_structures_mesh": -0.5, "parting_B2–H3_Å": 2.14, "bonded": "Cl to 1 Ir (×2); B to 3 Ir; H to 1 Ir"}}, "at_the_top": {"bonds_to_the_slab_Å": {"Cl1–Ir(s)": [2.47], "B2–Ir(s)": [2.17], "Cl4–Ir(s)": [2.47]}, "own_bonds_Å": {"Cl1–B2": 1.88, "B2–H3": 1.22, "B2–Cl4": 1.88}, "bader_charge_e": -0.14, "bader_charges_e": {"Cl1": -0.53, "B2": 1.39, "H3": -0.46, "Cl4": -0.53}, "work_function_eV": {"clean": 5.75, "with_it": 5.35}, "d_band_centre_of_the_bonded_atoms_when_clean_eV": -2.13, "largest_move_of_a_slab_atom_Å": 0.12, "wavenumbers_cm-1": "374i 65 91 100 178 209 267 527 557 650 825 2359", "structure_Å": "Cl1 0.00 0.00 2.51; B2 -0.13 1.81 2.00; H3 -1.11 2.37 2.47; Cl4 1.50 2.60 2.51; Ir(s) 0.29 -0.07 0.06; Ir(s) -1.06 2.35 0.12; Ir(s) 1.70 2.39 0.06"}}, "notes": ["No barrier was sought between the gas and its adsorbed state."], "run_times": ["a search for a fragment's poses with the learned potential PET-MAD (100 atoms): 480 s on 16 vCPUs (Intel Xeon).", "a search for a step's saddles with the learned potential PET-MAD (100 atoms): 762 s on 16 vCPUs (AMD EPYC).", "rev-vdW-DF2 search for a saddle and its ends in our DFT code, with the learned potential PET-MAD choosing the steps (100 atoms): 498 s on 16 vCPUs (AMD EPYC).", "rev-vdW-DF2 relaxation of a slab in our DFT code (96 atoms): 58 s on 16 vCPUs (AMD EPYC).", "rev-vdW-DF2 single point on a slab in our DFT code, with a search for lower electronic states, 3 runs (96 to 100 atoms): 30 to 513 s each on 16 vCPUs (AMD EPYC).", "r²SCAN+rVV10 single point on a slab in our DFT code, with a search for lower electronic states, 2 runs (96 to 100 atoms): 206 to 264 s each on 16 vCPUs (AMD EPYC).", "optB88-vdW single point on a slab in our DFT code, with a search for lower electronic states, 2 runs (96 to 100 atoms): 52 to 331 s each on 16 vCPUs (AMD EPYC, Intel Xeon).", "RPBE single point on a slab in our DFT code, with a search for lower electronic states, 2 runs (96 to 100 atoms): 39 to 87 s each on 16 vCPUs (AMD EPYC, Intel Xeon).", "searches for saddles and their ends with a learned potential, and not DFT (100 atoms): 19 s on one shared H100.", "rev-vdW-DF2 force constants of an adsorbate by finite differences in our DFT code (100 atoms): 1,070 s on 16 vCPUs (Intel Xeon)."]}